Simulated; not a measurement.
{"material": "amorphous Bi₄₁La₃₀W₁₉Te₁₀ oxide", "nominal_atomic_percent": {"Bi": 14.46, "La": 10.58, "O": 64.73, "Te": 3.53, "W": 6.7}, "how_its_cells_were_made": "The learned potential PET-MAD-S 1.6 cooled 6 melts of about 101 atoms (starting temperature 3700 to 4400 K) at 81 to 96 K/ps, with its pressure corrected to DFT's, to 45% of their starting temperature, and then to 300 K in a few ps. VASP, in r²SCAN+rVV10 without spin, then relaxed each glass's atoms and volume at 0 K. Springs kept the hot anions from pairing. So fast a quench leaves more disorder than a real glass has, and the composition may really crystallise or unmix.", "cells": 6, "density": {"method": "The volume that VASP's r²SCAN+rVV10 gave after the learned potential's quench.", "known_error": "It was 4% from the measured density (root mean square) in 45 oxide glasses and dense films.", "g_per_cm3": 6.94}, "thermal_conductivity": {"method": "Calculated by the harmonic theory of Allen and Feldman, in r²SCAN+rVV10 without spin, by our plane-wave PAW DFT code. That relaxed each cell's atoms again at its volume, to 0.003 eV/Å, and found its force constants by perturbation theory, at 500 eV and Γ. They were interpolated to 4×4×4 wavevectors, with the long-ranged forces of the Born charges. A mode's diffusivity sums its couplings to the others by the heat flux, and we gave that sum's delta function a Gaussian's standard deviation of 0.8 to 0.84 meV, which is four spacings of the lower half of the modes. The modes have Bose–Einstein statistics, and the structure is frozen at every temperature. Anharmonicity, the long free paths of sound waves, any electrons' heat and a film's interfaces are left out.", "known_error": "It usually reads low, and it failed its check on films. For about 55 bulk oxide glasses at room temperature, it gave a median 0.8 of the measured value, and 0.65 to 1.1 for eight in ten. About a quarter of those were measured as diffusivities, which we multiplied by our own heat capacities. For 19 oxide and nitride films the median was 0.8 too, but that range was 0.5 to 1.6, and it predicted the changes between one laboratory's films no better than assuming none. In–Zn and In–Ga–Zn oxides read 0.45 to 0.75, and no oxide of Hf or Zr could be checked. Other temperatures are nearly unchecked, and the cold values can be much lower still, as Si₃N₄'s was at 100 K.", "numerical_tests": "In tests on three to fourteen oxide cells each, other k-points, a higher cutoff or HSE06 moved the value at 300 K by under 2%. Twice the atoms moved Al₂O₃'s by 2%, and SiO₂'s by −1 ± 8%. VASP's force constants, with our own sum, agreed within 3% in two cells.", "cautions": ["Some of these results are doubtful; see the notes after them."], "at_300_k_w_per_m_k": 0.451, "its_standard_error_over_the_cells": 0.01, "by_cell_at_300_k_w_per_m_k": {"1": 0.455, "2": 0.483, "3": 0.452, "4": 0.446, "5": 0.471, "6": 0.398}, "thermal_diffusivity_at_300_k_mm2_per_s": 0.233, "by_temperature_w_per_m_k": {"100 K": 0.272, "150 K": 0.343, "200 K": 0.392, "250 K": 0.427, "300 K": 0.451, "400 K": 0.481, "500 K": 0.497, "600 K": 0.507}, "notes_on_the_results": {"cautions": ["In cells 1 and 5, some interpolated modes away from Γ are imaginary, and are left out."]}}, "minimum_thermal_conductivity": {"method": "Cahill and Pohl's formula, for comparison, with the speeds of sound from Voigt's averages of VASP's r²SCAN+rVV10 elastic constants. For those a learned potential proposed how the ions follow a strain.", "known_error": "For about 75 oxides and nitrides, the value at 300 K was a median 1.0 times the measured one, and 0.7 to 1.6 for eight in ten. Such cells' Young's moduli average about a fifth under the measured ones, so the speeds are probably a tenth low.", "longitudinal_and_transverse_speeds_km_per_s": [2.92, 1.57], "at_300_k_w_per_m_k": 0.49, "at_high_temperature_w_per_m_k": 0.51}, "thermodynamics": {"method": "Our harmonic sums over the same r²SCAN+rVV10 modes of our DFT code, at constant volume.", "known_error": "They weren't checked against measurements. They leave out anharmonicity, expansion, the glass transition and the configurational entropy.", "heat_capacity_j_per_g_k": {"100 K": 0.149, "150 K": 0.199, "200 K": 0.235, "250 K": 0.26, "300 K": 0.278, "400 K": 0.302, "500 K": 0.316, "600 K": 0.324}, "vibrational_entropy_at_300_k_j_per_k_and_mole_of_atoms": 26.6, "zero_point_energy_mev_per_atom": 57.1}, "vibrations": {"method": "Our sums over the same harmonic r²SCAN+rVV10 modes and Allen–Feldman diffusivities of our DFT code, with the cells pooled. A participation ratio is 1 where all atoms share a mode's energy equally.", "known_error": "They weren't checked against measurements. In four cells of various glasses, VASP's wavenumbers agreed within about 5 cm⁻¹ (root mean square). So small a cell describes the lowest band poorly, and overstates a localised mode's participation ratio.", "columns": ["per cent of the modes", "their mean diffusivity in mm²/s", "per cent of the conductivity at 300 K", "their mean participation ratio at Γ", "per cent of the infrared intensity at Γ, by the Born charges of every cell"], "by_wavenumber_per_cm": {"0 to 50": [6.4, 0.435, 14.8, 0.23, 0.5], "50 to 100": [14.1, 0.285, 21.2, 0.28, 2.0], "100 to 150": [12.0, 0.228, 14.1, 0.33, 3.8], "150 to 200": [10.1, 0.184, 9.4, 0.33, 5.2], "200 to 250": [7.0, 0.173, 5.9, 0.28, 6.2], "250 to 300": [7.0, 0.194, 6.3, 0.27, 11.7], "300 to 350": [7.9, 0.203, 7.0, 0.27, 11.1], "350 to 400": [7.0, 0.215, 6.2, 0.25, 7.4], "400 to 450": [4.6, 0.221, 3.9, 0.2, 6.6], "450 to 500": [3.9, 0.224, 3.1, 0.17, 6.0], "500 to 550": [3.5, 0.242, 2.7, 0.16, 5.0], "550 to 600": [3.0, 0.187, 1.6, 0.12, 5.5], "600 to 650": [2.5, 0.153, 1.0, 0.09, 5.5], "650 to 700": [2.4, 0.198, 1.1, 0.09, 5.5], "700 to 750": [2.0, 0.151, 0.6, 0.08, 5.2], "750 to 800": [2.0, 0.151, 0.6, 0.08, 5.5], "800 to 850": [1.8, 0.125, 0.4, 0.08, 3.9], "850 to 900": [1.5, 0.076, 0.2, 0.05, 2.7], "900 to 950": [0.9, 0.007, 0.0, 0.03, 0.5], "950 to 1000": [0.5, 0.003, 0.0, 0.04, 0.1]}}, "dielectric_response": {"method": "Perturbation theory in r²SCAN+rVV10 by our DFT code, on a shifted 2×2×2 mesh, with the ions' part from the harmonic modes at Γ. One soft mode can dominate that part in a cell, so these are medians over every cell.", "known_error": "These weren't themselves checked against measurements. In 356 oxide cells both constants were a median 2% above those of a method in VASP, whose static constant erred by about 25% against measured oxides. That one was 1.6 to 1.8 times too high for five of nine films with much La or Zr, and only 0.4 to 0.6 of the four highest measured constants, those of Nb₂O₅, SrTa₂O₆, LaLuO₃ and a bismuth borate.", "electronic_dielectric_constant": 4.21, "static_dielectric_constant": 19.5, "mean_born_charges_e": {"Bi": 3.8, "La": 4.3, "O": -2.26, "Te": 3.54, "W": 5.08}}, "run_times": ["r²SCAN+rVV10 relaxation, perturbation theory with a field and Allen–Feldman sums in our DFT code, 6 runs (100 to 102 atoms): 839 to 992 s each on 16 vCPUs (AMD EPYC)."]}